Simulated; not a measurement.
{"formula": "CsTi2Cl7", "space_group": "P2/c", "property": "dielectric response", "method": {"name": "r²SCAN+U+rVV10 (U = 1.4 eV on Ti) finite displacements for the vibrations and the Born charges, by forces and Berry phases, and HSE06 perturbation theory for the electronic permittivity, at 0 K, in its magnetic order", "program": "dft", "known_error": "In our tests of this method on magnetic insulators in which HSE06 gave a value, most of them with a U, the electronic permittivity was typically 5% from the measured one (12 crystals, whose mean errors reached 10%), and the static one typically 7% (15, many measured at room temperature, whose mean errors reached 21%)."}, "notes": ["Perturbation theory here doesn't take r²SCAN with spin, so the electronic permittivity is HSE06's, on the same structure.", "The indices and the reflectance, at normal incidence, hold well below the gap and above the vibrations, and the polarisability is by Clausius and Mossotti's relation. A single permittivity is a mean over directions, and the single index and the reflectance follow from the mean electronic permittivity. The principal indices are listed lowest first, and the birefringence is their spread.", "Tensors have x along a and y in the plane of a and b, and a Born tensor is that of the atom at its site's listed position, with a row for each direction of the field. An element's sites are numbered in the structure's order.", "The listed frequencies are harmonic, at Γ and transverse, with each degenerate set given once. Stability away from Γ wasn't calculated.", "The remaining notes are on the crystal's structure and ground state.", "In our tests on five chlorides and bromides, the gap in r²SCAN with a U was up to 1.5 eV too narrow.", "r²SCAN+U+rVV10 can choose the wrong magnetic order, or give one to a crystal that really has none.", "A U can give moments to a compound with one d electron that really has none, as it does the metal SrVO₃, and VO₂, whose ions really pair."], "structure": {"cell": {"a": 6.916, "b": 6.232, "c": 12.014, "beta": 92.28}, "sites": [["Cs", "2e", 0, 0.1239, 0.25], ["Ti", "4g", 0.4281, 0.2593, 0.5683], ["Cl", "2f", 0.5, 0.9217, 0.25], ["Cl", "4g", 0.1356, 0.377, 0.6237], ["Cl", "4g", 0.2746, 0.0821, 0.9972], ["Cl", "4g", 0.383, 0.4245, 0.3822]], "relaxed_in": "r²SCAN+U+rVV10 (U = 1.4 eV on Ti)", "starting_structure": "a measured one from the Crystallography Open Database"}, "values": {"static_permittivity": 6.38, "electronic_permittivity": 3.24, "ionic_permittivity": 3.13, "refractive_index": 1.8, "principal_refractive_indices": [1.755, 1.819, 1.829], "birefringence": 0.074, "reflectance_below_the_gap": 0.082, "electronic_polarisability_Å3_per_formula_unit": 26.4, "static_permittivity_tensor": [[5.94, 0, -0.71], [0, 6.52, 0], [-0.71, 0, 6.67]], "electronic_permittivity_tensor": [[3.21, 0, -0.13], [0, 3.31, 0], [-0.13, 0, 3.21]], "born_charges_e": [{"site": "Cs", "mean": 1.43, "tensor": [[1.56, 0, -0.08], [0, 1.39, 0], [0.03, 0, 1.36]]}, {"site": "Ti", "mean": 3.19, "tensor": [[3.17, -0.39, -0.45], [-0.4, 3.36, 0.01], [-0.53, -0.16, 3.03]]}, {"site": "Cl1", "mean": -1.15, "tensor": [[-0.63, 0, -0.22], [0, -0.69, 0], [-0.26, 0, -2.14]]}, {"site": "Cl2", "mean": -1.11, "tensor": [[-1.77, 0.45, 0.5], [0.34, -0.85, -0.12], [0.46, -0.15, -0.71]]}, {"site": "Cl3", "mean": -1.16, "tensor": [[-1.2, -0.21, 0.21], [-0.3, -1.44, 0.46], [0.27, 0.42, -0.83]]}, {"site": "Cl4", "mean": -1.06, "tensor": [[-0.66, -0.41, -0.1], [-0.4, -1.42, 0.25], [-0.09, 0.25, -1.09]]}], "infrared_active_frequencies_cm-1": [49, 50, 58, 65, 67, 81, 84, 114, 118, 120, 144, 149, 151, 155, 157, 208, 216, 221, 226, 253, 271, 280, 303, 316, 339, 369, 383], "permittivity_that_each_adds": [0.31, 0.05, 0.27, 0.37, 0.16, 0.01, 0.0, 0.01, 0.04, 0.15, 0.04, 0.06, 0.14, 0.07, 0.02, 0.01, 0.03, 0.02, 0.01, 0.37, 0.3, 0.05, 0.17, 0.12, 0.02, 0.34, 0.03], "other_optical_frequencies_cm-1": [45, 46, 53, 63, 83, 101, 107, 110, 113, 114, 132, 137, 143, 143, 152, 164, 175, 182, 211, 213, 215, 226, 258, 267, 274, 286, 313, 319, 376, 383], "highest_polar_longitudinal_frequency_cm-1": 427}, "ground_state": {"method": "r²SCAN+U+rVV10", "program": "dft", "energy_above_hull_meV_per_atom": 0, "magnetic_order": "antiferromagnetic", "kind_of_order_is_decided_in_this_method": false}, "notes_on_the_results": {"notes": ["Of the 3.13 that the ions add to the mean permittivity, 0.37 comes from the vibration at 65 cm⁻¹ (kinetic energy 55% Cs, 35% Cl and 10% Ti), 0.37 from that at 253 cm⁻¹ (67% Cl and 33% Ti) and 0.34 from that at 369 cm⁻¹ (52% Ti and 48% Cl). The lowest vibration that adds 0.1 or more is at 49 cm⁻¹ (57% Cl, 26% Cs and 17% Ti), and adds 0.31. The polar vibrations' mean frequency, weighted by what each adds and taken over inverse squares, is 89 cm⁻¹.", "The lowest optical vibration's kinetic energy is 90% Cs, and the highest one's 56% Cl and 44% Ti.", "The structure's symmetry forbids piezoelectricity.", "For comparison, the crystal was relaxed again and calculated wholly in PBEsol, with a U of 4 eV on Ti, without dispersion forces. Its volume there is 3.3% larger. Its gap on the k-mesh is then 2.91 eV. That gives a mean electronic permittivity of 3.35 and a static one of 7.40, with the lowest vibration at 33 cm⁻¹. That relaxation, and any run in PBEsol with phonons or Berry phases, count in this record's times, but not in its values."]}, "run_times": {"this_property": ["r²SCAN+U+rVV10 finite-difference Γ-point phonons with their ground state (40 atoms, 18 k-points, spin-polarised): 22 min on 16 vCPUs (Intel Xeon).", "r²SCAN+U+rVV10 single point with Berry-phase polarisation, 31 runs (40 atoms, 48 k-points, spin-polarised): 38 s to 4.7 min each on 16 vCPUs, summing to 84 min.", "HSE06 single point (40 atoms, 4 k-points, spin-polarised): 14 min on 16 vCPUs (Intel Xeon).", "HSE06 DFPT permittivity and Born charges with their ground state (40 atoms, 4 k-points, spin-polarised): 2.5 h on 32 vCPUs (Intel Xeon).", "PBEsol+U single point, 3 runs (40 atoms, spin-polarised): from 13 s (12 k-points) to 41 s (36 k-points) on 16 vCPUs (AMD EPYC), summing to 70 s.", "PBEsol+U search for the lowest filling of the orbitals (40 atoms, 4 k-points, spin-polarised, light settings): 2.8 min on 4 vCPUs (AMD EPYC).", "PBEsol+U relaxation (40 atoms, 12 k-points, spin-polarised, 6 steps): 28 s on 16 vCPUs (AMD EPYC).", "PBEsol+U single point with band energies, 2 runs (40 atoms, 36 k-points, spin-polarised): 64 s (bands at 51 k-points) and 82 s (bands at 44 k-points) on 16 vCPUs (AMD EPYC).", "PBEsol+U DFPT Γ-point phonons, permittivity and Born charges with their ground state (40 atoms, 18 k-points, further k-points of its own for the field's response, spin-polarised): 53 min on 16 vCPUs (Intel Xeon).", "Together these used 127 vCPU-hours."]}}